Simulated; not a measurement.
{"material": "Ru(0001) on B-ended NbB₂(0001) (aluminium diboride structure)", "family": "metal films on borides", "design": {"metal": "Ru(0001)", "substrate": "NbB2(0001):B"}, "interface": "Ru(0001) on B-ended NbB₂(0001) (aluminium diboride structure)", "metal_structure": "hcp", "model": "A clean film on a clean face, at 0 K. It is strained to a common cell with at least six of its atoms to a layer, and never to a smaller one or a multiple of that, even where the two lattices match, so it usually meets the face at many different sites. The work of adhesion is the work to part them, or twice the metal's surface energy if that is less. The contact angle follows from it by the Young–Dupré equation.", "method": "r²SCAN+rVV10 with PAW at 450 eV, in the DFT code. The learned potential PET-MAD searched for the face's reconstruction and the film's placing, and DFT relaxed the lowest that it found, with the ceramic's lower half held and the film's outer layers rigid. There is no dipole correction. Each material's crystal and surface energy, and an insulator's band edges, were calculated once beforehand, and aren't among this design's timed runs.", "check_against_measurements": {"summary": "The work of adhesion was compared with published wetting, mostly read at second hand (Samsonov 1973, Passerone 2006 and 2007, and others). Nearly all is of liquid drops, whose works were divided by 0.78, the median ratio of the liquids' measured tensions to the calculated surface energies. On 18 pairs, changes were 1.21 J/m² off, against 1.36 for predicting none. All 18 were calculated to wet fully, though 13 were measured at over 90°, perhaps on oxidised faces. Each value is then twice the metal's surface energy, whatever the substrate. With one disputed pair, Cu on TiB₂, the method is no better than predicting no change. The height is unchecked. Those pairs are all on TiB₂, ZrB₂ and HfB₂, so the other borides are unchecked, as are films of Sb, Bi and compounds.", "properties": {"work of adhesion": {"bar": "missed, with an error in a change of 1.21 J/m² where at most 0.45 was allowed, and 55% of signs right where 80% were needed", "least_change_taken_as_resolved": "1.3 J/m²"}}}, "work_of_adhesion_J_per_m2": 5.07, "work_to_part_J_per_m2": 5.07, "work_to_part_before_sides_relax_J_per_m2": 5.59, "work_to_part_by_PET_MAD_J_per_m2": 3.91, "given_back_as_sides_relax_J_per_m2": {"film": 0.38, "ceramic": 0.14}, "contact_angle_degrees": 56, "metal_surface_energy_J_per_m2": 3.24, "ceramic_surface_energy_mean_of_both_faces_J_per_m2": 3.32, "first_layer_above_highest_ceramic_atom_angstrom": 1.86, "first_layer_to_nearest_ceramic_atom": {"Ru–B": {"least_angstrom": 2.11, "mean_angstrom": 2.19, "film_atoms": 9, "film_atoms_near_the_least": 9, "near_means_within_angstrom": 0.35}, "Ru–Nb": {"least_angstrom": 3.12, "mean_angstrom": 3.79, "film_atoms": 9, "film_atoms_near_the_least": 1, "near_means_within_angstrom": 0.35}}, "in_the_top_angstrom_of_a_cell_of_the_bare_face": "2 B", "area_angstrom2": 58.2, "film_principal_strains": [0.0141, 0.0141], "angle_as_laid_between_film_shortest_in_plane_bond_and_face_shortest_repeat_degrees": 19.1, "k_mesh": [4, 4, 1], "structure_relaxed_by_PET_MAD": {"cell_angstrom": [[-7.749, 2.684, 0.0], [-6.199, -5.369, 0.0], [0.0, 0.0, 27.508]], "elements": ["B", "B", "B", "B", "B", "B", "B", "B", "B", "B", "B", "B", "B", "B", "Nb", "Nb", "Nb", "Nb", "Nb", "Nb", "Nb", "B", "B", "B", "B", "B", "B", "B", "B", "B", "B", "B", "B", "B", "B", "Nb", "Nb", "Nb", "Nb", "Nb", "Nb", "Nb", "B", "B", "B", "B", "B", "B", "B", "B", "B", "B", "B", "B", "B", "B", "Nb", "Nb", "Nb", "Nb", "Nb", "Nb", "Nb", "Ru", "Ru", "Ru", "Ru", "Ru", "Ru", "Ru", "Ru", "Ru", "Ru", "Ru", "Ru", "Ru", "Ru", "Ru", "Ru", "Ru", "Ru", "Ru", "Ru", "Ru", "Ru", "Ru", "Ru", "Ru", "Ru", "Ru", "Ru", "Ru", "Ru", "Ru", "Ru", "Ru", "Ru", "Ru", "Ru"], "positions_angstrom": [[-4.607, 0.926, 13.732], [-9.291, -1.845, 13.736], [-7.798, -4.456, 13.734], [-6.208, -1.734, 13.719], [-12.442, -1.826, 13.717], [-3.045, -1.813, 13.718], [-7.748, 0.894, 13.516], [-9.298, -3.581, 13.526], [-7.777, -0.838, 13.768], [-6.246, -3.558, 13.706], [-4.606, -0.867, 13.706], [-10.845, -0.949, 13.705], [-1.484, -0.902, 13.771], [-6.236, 1.735, 13.772], [-10.854, -2.679, 12.001], [-9.306, -0.001, 12.001], [-7.744, -2.682, 12.001], [-6.195, -0.002, 12.001], [-4.649, -2.684, 12.042], [-3.101, -0.005, 12.001], [-6.198, -5.362, 12.0], [-4.649, 0.892, 10.339], [-9.304, -1.789, 10.339], [-7.748, -4.47, 10.339], [-6.193, -1.791, 10.34], [-12.401, -1.782, 10.339], [-3.106, -1.794, 10.338], [-7.75, 0.895, 10.332], [-9.3, -3.579, 10.333], [-7.747, -0.894, 10.339], [-6.194, -3.573, 10.339], [-4.649, -0.903, 10.338], [-10.858, -0.892, 10.338], [-1.552, -0.898, 10.338], [-6.202, 1.792, 10.339], [-10.849, -2.684, 8.665], [-9.299, -0.0, 8.665], [-7.749, -2.684, 8.665], [-6.199, -0.0, 8.665], [-4.65, -2.684, 8.665], [-3.1, -0.0, 8.665], [0.0, 0.0, 8.665], [-4.65, 0.895, 6.991], [-9.3, -1.79, 6.991], [-7.75, -4.474, 6.991], [-6.2, -1.79, 6.991], [-12.399, -1.79, 6.991], [-3.1, -1.79, 6.991], [-7.75, 0.895, 6.991], [-9.298, -3.579, 6.991], [-7.749, -0.894, 6.991], [-6.199, -3.579, 6.991], [-4.649, -0.894, 6.991], [-10.848, -0.894, 6.991], [-1.549, -0.894, 6.991], [-6.199, 1.79, 6.991], [-10.849, -2.684, 5.5], [-9.299, 0.0, 5.5], [-7.749, -2.684, 5.5], [-6.199, 0.0, 5.5], [-4.65, -2.684, 5.5], [-3.1, 0.0, 5.5], [-6.199, -5.369, 5.5], [-14.991, 0.895, 15.683], [-12.899, 2.72, 15.674], [-17.046, -0.894, 15.637], [-12.4, 0.001, 15.105], [-10.326, 1.799, 15.683], [-14.501, -1.794, 15.676], [-17.542, 1.76, 15.673], [-15.496, 3.58, 15.614], [-19.624, -0.009, 15.683], [-15.487, -0.615, 17.754], [-13.414, 1.16, 17.741], [-11.387, 2.984, 17.752], [-12.893, -1.459, 17.741], [-10.884, 0.302, 17.742], [-8.779, 2.064, 17.764], [-18.067, 0.318, 17.752], [-15.994, 2.102, 17.764], [-13.968, 3.888, 17.765], [-14.978, 0.896, 19.88], [-12.912, 2.686, 19.88], [-17.045, -0.894, 19.88], [-12.395, 0.001, 19.88], [-10.329, 1.791, 19.88], [-14.462, -1.789, 19.88], [-17.561, 1.791, 19.88], [-15.495, 3.58, 19.88], [-19.628, 0.001, 19.88], [-15.495, -0.596, 22.008], [-13.428, 1.194, 22.008], [-11.362, 2.984, 22.008], [-12.912, -1.49, 22.008], [-10.845, 0.299, 22.008], [-8.779, 2.089, 22.008], [-18.078, 0.299, 22.008], [-16.012, 2.089, 22.008], [-13.945, 3.879, 22.008]]}, "structure_relaxed_by_DFT": {"cell_angstrom": [[-7.749, 2.684, 0.0], [-6.199, -5.369, 0.0], [0.0, 0.0, 27.508]], "elements": ["B", "B", "B", "B", "B", "B", "B", "B", "B", "B", "B", "B", "B", "B", "Nb", "Nb", "Nb", "Nb", "Nb", "Nb", "Nb", "B", "B", "B", "B", "B", "B", "B", "B", "B", "B", "B", "B", "B", "B", "Nb", "Nb", "Nb", "Nb", "Nb", "Nb", "Nb", "B", "B", "B", "B", "B", "B", "B", "B", "B", "B", "B", "B", "B", "B", "Nb", "Nb", "Nb", "Nb", "Nb", "Nb", "Nb", "Ru", "Ru", "Ru", "Ru", "Ru", "Ru", "Ru", "Ru", "Ru", "Ru", "Ru", "Ru", "Ru", "Ru", "Ru", "Ru", "Ru", "Ru", "Ru", "Ru", "Ru", "Ru", "Ru", "Ru", "Ru", "Ru", "Ru", "Ru", "Ru", "Ru", "Ru", "Ru", "Ru", "Ru", "Ru", "Ru"], "positions_angstrom": [[-4.62, 0.928, 13.689], [-9.286, -1.833, 13.691], [-7.792, -4.465, 13.692], [-6.207, -1.743, 13.676], [-12.435, -1.819, 13.677], [-3.056, -1.806, 13.678], [-7.749, 0.895, 13.498], [-9.299, -3.58, 13.494], [-7.775, -0.852, 13.716], [-6.242, -3.558, 13.672], [-4.61, -0.868, 13.672], [-10.846, -0.943, 13.671], [-1.5, -0.894, 13.714], [-6.224, 1.746, 13.715], [-10.85, -2.668, 11.967], [-9.312, 0.01, 11.97], [-7.735, -2.692, 11.968], [-6.201, -0.016, 11.969], [-4.649, -2.684, 11.99], [-3.114, -0.008, 11.967], [-6.184, -5.362, 11.969], [-4.646, 0.89, 10.336], [-9.304, -1.79, 10.336], [-7.746, -4.469, 10.336], [-6.192, -1.79, 10.327], [-12.402, -1.782, 10.327], [-3.103, -1.796, 10.327], [-7.749, 0.895, 10.321], [-9.299, -3.579, 10.322], [-7.746, -0.894, 10.335], [-6.195, -3.573, 10.328], [-4.646, -0.902, 10.328], [-10.857, -0.894, 10.327], [-1.551, -0.899, 10.336], [-6.202, 1.792, 10.335], [-10.849, -2.684, 8.665], [-9.299, 0.0, 8.665], [-7.749, -2.684, 8.665], [-6.199, 0.0, 8.665], [-4.65, -2.684, 8.665], [-3.1, 0.0, 8.665], [0.0, 0.0, 8.665], [-4.65, 0.895, 6.991], [-9.3, -1.79, 6.991], [-7.75, -4.474, 6.991], [-6.2, -1.79, 6.991], [-12.399, -1.79, 6.991], [-3.1, -1.79, 6.991], [-7.75, 0.895, 6.991], [-9.298, -3.579, 6.991], [-7.749, -0.894, 6.991], [-6.199, -3.579, 6.991], [-4.649, -0.894, 6.991], [-10.848, -0.894, 6.991], [-1.549, -0.894, 6.991], [-6.199, 1.79, 6.991], [-10.849, -2.684, 5.5], [-9.299, 0.0, 5.5], [-7.749, -2.684, 5.5], [-6.199, 0.0, 5.5], [-4.65, -2.684, 5.5], [-3.1, 0.0, 5.5], [-6.199, -5.369, 5.5], [-14.991, 0.902, 15.639], [-12.89, 2.731, 15.633], [-17.044, -0.892, 15.623], [-12.399, 0.002, 15.109], [-10.32, 1.799, 15.639], [-14.512, -1.79, 15.632], [-17.536, 1.753, 15.63], [-15.498, 3.582, 15.61], [-19.629, -0.011, 15.637], [-15.484, -0.615, 17.725], [-13.419, 1.168, 17.695], [-11.386, 2.985, 17.724], [-12.894, -1.466, 17.694], [-10.875, 0.305, 17.696], [-8.785, 2.082, 17.724], [-18.066, 0.321, 17.723], [-16.003, 2.091, 17.723], [-13.952, 3.888, 17.723], [-14.981, 0.897, 19.796], [-12.914, 2.686, 19.796], [-17.047, -0.893, 19.796], [-12.398, 0.002, 19.796], [-10.331, 1.792, 19.796], [-14.464, -1.788, 19.796], [-17.564, 1.792, 19.796], [-15.498, 3.581, 19.796], [-19.63, 0.002, 19.796], [-15.497, -0.595, 21.924], [-13.431, 1.195, 21.924], [-11.364, 2.985, 21.924], [-12.914, -1.49, 21.924], [-10.848, 0.3, 21.924], [-8.781, 2.09, 21.924], [-18.08, 0.3, 21.924], [-16.014, 2.09, 21.924], [-13.948, 3.879, 21.924]]}, "run_times": ["search of a film's placings with PET-MAD (99 atoms): 64 s on 16 vCPUs (Intel Xeon).", "r²SCAN+rVV10 relaxation of a slab, 5 runs (36 to 99 atoms): 32 to 214 s each on 16 vCPUs (AMD EPYC, Intel Xeon)."]}